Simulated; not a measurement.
{"formula": "Ag2P2O7", "space_group": "C2/m", "property": "relaxed structure and formation energy", "method": {"name": "r²SCAN", "program": "dft", "known_error": "On oxides and halides in our tests, it missed measured formation enthalpies by 0.07 eV per atom and volumes by 1% on average. Its competing phases and elements may have used any of our builds. Put on one zero, their energies agreed within 0.13 meV per atom in nine of ten, but about one magnetic run in fifty ended in another state."}, "notes": ["The hull is built from a list of measured and predicted phases of these elements, in the same method. Most of those were relaxed by a learned potential and then loosely by DFT, which in a few left the potential's cell as it was.", "In our tests the cohesive energies of 22 transition metals missed by 0.4 eV per atom on average, and a compound carries its elements' errors in proportion.", "A label such as O1 counts that element's sites, in the structure's order.", "The formation energy is relative to fcc Ag, black P (measured enthalpies usually start from red P or else from white P, which lies higher) and O₂ molecules.", "Its gap is called direct or indirect in the zone of the magnetic cell, which is twice as large as the crystal's primitive cell and folds its bands.", "r²SCAN can choose the wrong magnetic order, or give one to a crystal that really has none."], "caution": "Some of these results are doubtful; see the notes after them.", "values": {"formation_energy_eV_per_atom": -1.562, "energy_above_hull_meV_per_atom": 9, "cohesive_energy_eV_per_atom": 4.51, "band_gap_eV": 0.7, "gap_is_direct": false, "least_direct_gap_eV": 0.72, "density_g_per_cm3": 4.65, "volume_Å3_per_atom": 12.66, "magnetic_order": "antiferromagnetic", "kind_of_order_is_decided_in_this_method": true, "net_moment_μB_per_formula_unit": 0.0, "dimensions_of_bonding": 3, "is_polar": false, "nearest_neighbours_Å": {"P–O": 1.51, "Ag–O": 2.12}, "neighbours": {"Ag": "6 O (2 at 2.12, 2 at 2.18 and 2 at 2.71 Å)", "P": "4 O (2 at 1.51, 1 at 1.55 and 1 at 1.58 Å)", "O1": "2 P at 1.58 Å (180° apart)", "O2": "1 P at 1.55 Å and 2 Ag at 2.18 Å", "O3": "1 P at 1.51 Å and 2 Ag at 2.12 and 2.71 Å"}, "shortest_distances_of_other_pairs_Å": {"Ag–Ag": 3.45}, "lowest_mixture_of_other_formulas": [{"formula": "Ag3P2O7", "space_group": "C2/c", "share_of_atoms": 0.545, "formation_energy_eV_per_atom": -1.503, "structure_is_from": "OQMD"}, {"formula": "AgP2O6", "space_group": "C2/c", "share_of_atoms": 0.409, "formation_energy_eV_per_atom": -1.801, "structure_is_from": "OQMD"}, {"formula": "O2", "space_group": "C2/m", "share_of_atoms": 0.045, "formation_energy_eV_per_atom": -0.028, "structure_is_from": "the Materials Project"}], "energy_above_that_mixture_meV_per_atom": -4}, "structure": {"cell": {"a": 7.205, "b": 8.866, "c": 4.581, "beta": 107.91}, "sites": [["Ag", "4g", 0, 0.3053, 0], ["P", "4i", 0.1974, 0, 0.4163], ["O", "2c", 0, 0, 0.5], ["O", "4i", 0.3638, 0, 0.7247], ["O", "8j", 0.207, 0.1434, 0.2423]], "relaxed_in": "r²SCAN", "before_relaxation": {"source": "a guess, made by putting other elements into another crystal's structure, and relaxing or resizing it with learned potentials", "space_group": "C2/c", "cell": {"a": 7.377, "b": 8.853, "c": 9.607, "beta": 111.7}, "sites": [["Ag", "8f", 0.0169, 0.1976, 0.497], ["P", "8f", 0.1886, 0.4936, 0.715], ["O", "4e", 0, 0.5533, 0.25], ["O", "8f", 0.1378, 0.004, 0.132], ["O", "8f", 0.1748, 0.3486, 0.1528], ["O", "8f", 0.2125, 0.3689, 0.6153]]}}, "notes_on_the_results": {"notes": ["DFT reaches this structure both by itself and after a learned potential has taken the relaxation's first steps. No distortion of lower symmetry was looked for, except any that an order of spins or orbitals brings, so the crystal may be unstable against one.", "The crystal's relaxation began in space group C2/c with 22 atoms in the primitive cell, and ended within 0.03 Å of the higher symmetry of space group C2/m.", "Through its 6 O, Ag shares edges with 3 Ag, and corners with 6 P. Through its 4 O, P shares corners with 6 Ag and 1 P (P–O–P 180°).", "The crystal lies 9 meV per atom above another structure of this formula, one built by analogy with a form of Pd₂P₂O₇, in space group C2/c. That structure has a formation energy of −1.571 eV per atom and 13.4 Å³ per atom, and is listed with 22 atoms in its primitive cell. On its own mesh of k-points, that structure's gap is 0.6 eV in r²SCAN (a full calculation may find another magnetic order, and a gap that differs by about 1 eV).", "The relaxed crystal is itself among the listed phases, one built by analogy with a form of Cu₂P₂O₇.", "Without a U, the gap in r²SCAN of a compound with moments on an open d shell can be several times too narrow."]}, "run_times": {"relaxation_and_ground_state": ["The learned potential PET-MAD, first guess at the structure, which DFT may not use (22 atoms): 17 s on 4 vCPUs (AMD EPYC).", "r²SCAN single point, 2 runs (22 atoms, 30 k-points, spin-polarised): 19 to 22 s each on 4 vCPUs (AMD EPYC).", "r²SCAN single point, 21 runs: from 7 s (22 atoms, 96 k-points, light settings) to 32 s (44 atoms, 60 k-points, spin-polarised, light settings) on 16 vCPUs (AMD EPYC), summing to 6.6 min.", "r²SCAN relaxation, 6 runs: from 25 s (22 atoms, 48 k-points, spin-polarised, 8 steps) to 62 s (44 atoms, 36 k-points, spin-polarised, 9 steps) on 16 vCPUs (AMD EPYC), summing to 4.1 min.", "r²SCAN single point with band energies, 3 runs (22 atoms, 144 k-points, spin-polarised): from 15 s (bands at 30 k-points) to 33 s (bands at 127 k-points) on 16 vCPUs (AMD EPYC), summing to 68 s.", "Together these used 3.2 vCPU-hours."]}}